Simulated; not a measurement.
{"material": "amorphous B₄₆Ca₂₃Al₁₉Si₁₂ oxide", "family": "silicate glasses and oxynitrides", "design": {"base": "B", "second": "Ca", "second_percent": 23, "third": "Si", "third_percent": 12, "fourth": "Al", "fourth_percent": 19, "nitrogen": 0}, "nominal_atomic_percent": {"Al": 7.77, "B": 18.81, "Ca": 9.41, "O": 59.1, "Si": 4.91}, "method": "One cell of this glass, which learned potentials quenched from the melt and DFT then relaxed. One cell's values scatter about the glass's. Springs kept the hot anions from pairing. So fast a quench leaves more disorder than a real glass has, and the composition may really crystallise or unmix. VASP then calculated the cells in r²SCAN+rVV10 at one k-point, without spin. A cell counts as relaxed if no force is over 0.15 eV/Å. A learned potential proposes how the ions follow a strain or a field, and directions in which it slides are pinned. That can leave one cell's modulus a fifth too high. The moduli are Voigt's averages, an upper bound. Neighbours are counted within 1.32 times the cation's usual distance to its three nearest anions, and their means are over the cations. The mean bond length averages each kind of bond's median. The formation energy is from the elements' crystals and molecules, whose runs had their own cutoff and k-meshes, with no correction. The electrons' responses are plain r²SCAN's. The spectrum is of independent electrons on a finer mesh, with the empty bands raised by HSE06's shift. Tauc's line is fitted where α is 30,000 to 200,000 per cm, and no gap is given where it ends well below the cells' lowest transitions. The index is at 633 nm, from ε∞ in a finite field, with that spectrum's dispersion.", "check_against_measurements": {"summary": "Against measurements on dense films and bulk glasses of oxides and oxynitrides, this method's mean error, and its root-mean-square error in a change, were: density 1% low and 5% (45 cases); Young's modulus 18% low and 21% (29 cases); index 1% high and 3% (34 cases); dielectric constant κ 3% low and 37% (76 cases); Tauc gap 13% low and 23% (31 cases, and 1 with no value). Over amorphous materials of all sorts, they were 1% high and 2% for 50 bond lengths, and 1% high and 13% for 53 coordination numbers. No formation energy or thermal conductivity was compared.", "properties": {"density": {"bar": "met", "least_change_taken_as_resolved": "12%"}, "Young's modulus": {"bar": "missed, with an error in a change of 21% (23% among films), against a bar of 11% and 64% for predicting no change", "least_change_taken_as_resolved": "26%"}, "refractive index": {"bar": "missed, with an error in a change of 4.1% among films, against a bar of 3.5% and 19% for predicting no change", "least_change_taken_as_resolved": "7%"}, "dielectric constant κ": {"bar": "missed, with an error in a change of 37% (45% among films), against a bar of 15% and 90% for predicting no change", "least_change_taken_as_resolved": "57%"}, "Tauc gap": {"bar": "missed, with an error in a change of 23%, against a bar of 9% and 39% for predicting no change", "least_change_taken_as_resolved": "26%"}, "mean bond length": {"bar": "missed, with an error in a change of 2.7% among films, against a bar of 2% and 22% for predicting no change", "least_change_taken_as_resolved": "4%"}, "mean coordination number": {"bar": "missed, with an error in a change of 13% (15% among films), against a bar of 10% and 69% for predicting no change", "least_change_taken_as_resolved": "17%"}}}, "atoms_in_the_cell": {"Al": 8, "B": 18, "Ca": 9, "O": 58, "Si": 5}, "density_g_per_cm3": 2.478, "youngs_modulus_gpa": 54.367, "mean_coordination": 4.125, "mean_bond_length_angstrom": 1.838, "formation_energy_ev_per_atom": -2.933, "bulk_modulus_gpa": 38.895, "shear_modulus_gpa": 21.455, "failures": [], "structure_from_the_learned_potential": {"cubic_cell_side_angstrom": 10.771, "positions_angstrom": {"Al": [[10.473, 8.374, 9.746], [9.851, 1.801, 1.472], [8.667, 1.641, 7.338], [2.714, 0.522, 7.463], [4.377, 1.4, 2.989], [1.208, 8.39, 7.198], [0.074, 4.35, 6.394], [4.775, 3.75, 1.268]], "B": [[2.131, 4.441, 0.376], [8.93, 5.204, 10.437], [4.223, 5.13, 8.034], [9.385, 4.045, 3.028], [6.198, 6.347, 8.482], [4.424, 6.163, 3.919], [10.543, 2.076, 5.036], [10.367, 6.591, 3.63], [7.859, 9.886, 6.81], [9.733, 1.368, 9.82], [0.355, 6.255, 0.552], [5.673, 10.413, 2.698], [5.248, 1.517, 7.268], [2.342, 6.039, 6.605], [6.988, 5.478, 1.156], [5.185, 2.948, 9.296], [10.139, 0.263, 3.1], [1.871, 9.878, 9.532]], "Ca": [[4.307, 3.764, 5.064], [7.662, 5.825, 4.28], [5.6, 7.688, 1.449], [1.533, 9.476, 1.429], [4.855, 0.319, 10.161], [7.322, 1.747, 4.507], [8.291, 9.967, 1.238], [2.431, 7.881, 4.366], [1.48, 4.532, 3.129]], "O": [[1.473, 5.526, 0.922], [9.144, 5.185, 9.099], [2.925, 9.925, 10.349], [5.587, 0.399, 3.859], [4.591, 3.992, 8.649], [0.05, 2.194, 10.186], [1.185, 5.629, 6.055], [10.221, 3.349, 2.177], [8.593, 9.337, 5.783], [4.718, 0.139, 1.753], [6.551, 9.448, 2.463], [2.018, 9.759, 8.103], [7.472, 9.063, 7.835], [9.207, 5.002, 6.429], [9.578, 0.891, 8.588], [5.51, 5.591, 4.517], [5.124, 2.731, 10.634], [9.953, 9.678, 3.481], [0.597, 9.871, 10.026], [7.518, 0.424, 6.774], [9.973, 5.269, 3.466], [4.388, 7.369, 3.268], [3.199, 5.505, 4.099], [8.914, 0.982, 2.861], [2.242, 10.021, 3.558], [9.44, 1.825, 5.752], [0.47, 7.581, 0.37], [8.008, 3.145, 7.832], [0.097, 7.684, 8.257], [4.834, 6.307, 8.352], [7.741, 4.787, 0.203], [9.455, 7.353, 4.363], [5.714, 1.921, 8.568], [2.234, 1.685, 8.673], [5.607, 5.269, 1.094], [3.241, 5.052, 7.072], [2.595, 7.38, 6.69], [1.859, 4.026, 9.889], [5.101, 2.952, 2.787], [8.804, 8.643, 10.14], [7.443, 6.43, 1.982], [0.767, 7.008, 3.19], [0.274, 1.028, 4.186], [8.887, 1.178, 0.117], [8.201, 3.704, 3.527], [5.473, 2.224, 6.154], [2.831, 1.828, 3.685], [0.437, 3.247, 5.02], [0.136, 0.414, 1.878], [3.009, 3.885, 1.243], [4.439, 0.412, 7.448], [2.079, 0.679, 5.904], [6.956, 5.58, 7.649], [0.381, 3.395, 7.805], [9.935, 5.612, 0.483], [6.464, 9.563, 10.388], [6.72, 7.168, 9.441], [0.483, 8.871, 5.665]], "Si": [[1.942, 0.612, 4.327], [1.15, 2.804, 9.068], [7.358, 8.679, 9.399], [9.843, 8.867, 4.89], [8.341, 4.699, 7.763]]}}, "structure_relaxed_by_dft": {"cubic_cell_side_angstrom": 10.723, "positions_angstrom": {"Al": [[10.461, 8.364, 9.726], [9.833, 1.779, 1.358], [8.557, 1.617, 7.283], [2.701, 0.551, 7.419], [4.315, 1.364, 3.003], [1.221, 8.359, 7.165], [0.042, 4.343, 6.388], [4.808, 3.697, 1.284]], "B": [[2.164, 4.427, 0.4], [8.945, 5.196, 10.407], [4.175, 5.069, 8.049], [9.343, 4.04, 2.932], [6.13, 6.289, 8.534], [4.375, 6.156, 3.819], [10.409, 2.088, 5.0], [10.337, 6.577, 3.592], [7.783, 9.804, 6.813], [9.674, 1.289, 9.72], [0.425, 6.273, 0.577], [5.583, 10.299, 2.728], [5.273, 1.513, 7.183], [2.334, 6.008, 6.57], [7.001, 5.467, 1.153], [5.18, 2.889, 9.259], [10.082, 0.288, 3.067], [1.905, 9.835, 9.47]], "Ca": [[4.34, 3.797, 5.05], [7.643, 5.83, 4.205], [5.528, 7.656, 1.326], [1.611, 9.472, 1.424], [4.867, 0.3, 10.146], [7.235, 1.792, 4.353], [8.259, 9.848, 1.312], [2.44, 7.89, 4.347], [1.481, 4.484, 3.125]], "O": [[1.555, 5.549, 0.933], [9.106, 5.214, 9.061], [2.97, 9.834, 10.283], [5.489, 0.342, 3.886], [4.542, 3.913, 8.623], [0.019, 2.148, 10.148], [1.162, 5.609, 6.044], [10.185, 3.325, 2.101], [8.554, 9.286, 5.794], [4.626, 0.089, 1.769], [6.474, 9.35, 2.484], [2.044, 9.724, 8.039], [7.407, 8.95, 7.824], [9.121, 4.98, 6.409], [9.561, 0.856, 8.466], [5.496, 5.612, 4.386], [5.147, 2.678, 10.604], [9.865, 9.651, 3.466], [0.632, 9.867, 9.972], [7.406, 0.381, 6.789], [9.937, 5.257, 3.398], [4.282, 7.337, 3.121], [3.169, 5.497, 4.105], [8.857, 0.998, 2.782], [2.241, 10.04, 3.581], [9.28, 1.829, 5.676], [0.523, 7.605, 0.406], [7.981, 3.121, 7.874], [0.151, 7.643, 8.256], [4.761, 6.242, 8.447], [7.782, 4.736, 0.253], [9.424, 7.321, 4.351], [5.703, 1.866, 8.519], [2.241, 1.666, 8.68], [5.624, 5.22, 1.106], [3.234, 5.019, 7.039], [2.605, 7.35, 6.647], [1.835, 3.998, 9.885], [5.135, 2.877, 2.798], [8.791, 8.594, 10.113], [7.432, 6.485, 1.92], [0.785, 7.006, 3.163], [0.218, 1.045, 4.155], [8.829, 1.071, 0.059], [8.14, 3.724, 3.409], [5.54, 2.268, 6.101], [2.781, 1.894, 3.678], [0.355, 3.257, 4.995], [0.155, 0.41, 1.854], [3.042, 3.848, 1.259], [4.414, 0.441, 7.292], [1.976, 0.79, 5.908], [6.868, 5.53, 7.675], [0.383, 3.377, 7.782], [9.969, 5.617, 0.469], [6.438, 9.485, 10.394], [6.675, 7.102, 9.491], [0.488, 8.85, 5.643]], "Si": [[1.888, 0.679, 4.331], [1.14, 2.782, 9.051], [7.335, 8.605, 9.397], [9.792, 8.839, 4.878], [8.276, 4.681, 7.76]]}}, "run_times": ["melt and quench on the learned potential PET-MAD-S 1.6 (with VASP's single points, to correct its pressure), 6 runs (98 to 103 atoms): 3,271 to 8,444 s each on 4 vCPUs (AMD EPYC, Intel Xeon).", "r²SCAN+rVV10 relaxation in VASP, 6 runs (98 to 103 atoms): 330 to 1,110 s each on 16 vCPUs (AMD EPYC, Intel Xeon).", "r²SCAN response to a field in VASP, 4 runs (98 to 103 atoms): 782 to 1,691 s each on 16 vCPUs (AMD EPYC, Intel Xeon).", "r²SCAN+rVV10 force constants in VASP, 4 runs (98 to 103 atoms): 501 to 675 s each on 16 vCPUs (AMD EPYC, Intel Xeon).", "r²SCAN+rVV10 elastic constants in VASP, 6 runs (98 to 103 atoms): 415 to 1,073 s each on 16 vCPUs (AMD EPYC).", "HSE06 levels in VASP, 4 runs (98 to 103 atoms): 112 to 187 s each on 16 vCPUs (AMD EPYC, Intel Xeon).", "r²SCAN optical spectrum in VASP, 4 runs (98 to 103 atoms): 242 to 564 s each on 16 vCPUs (AMD EPYC)."]}